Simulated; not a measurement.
{"material": "amorphous Sn₇₅Zn₁₄In₁₁ oxide", "nominal_atomic_percent": {"In": 3.92, "O": 64.35, "Sn": 26.74, "Zn": 4.99}, "how_its_cells_were_made": "The learned potential PET-MAD-S 1.6 cooled 6 melts of about 101 atoms (starting temperature 3400 to 3800 K) at 75 to 84 K/ps, with its pressure corrected to DFT's, to 45% of their starting temperature, and then to 300 K in a few ps. VASP, in r²SCAN+rVV10 without spin, then relaxed each glass's atoms and volume at 0 K. Springs kept the hot anions from pairing. So fast a quench leaves more disorder than a real glass has, and the composition may really crystallise or unmix.", "cell": "Number 4 of 6. One cell's values scatter about the glass's.", "atoms_in_the_cell": {"In": 4, "O": 65, "Sn": 27, "Zn": 5}, "structure": {"method": "A learned potential's quench, last relaxed in r²SCAN+rVV10 by our DFT code.", "cubic_cell_side_angstrom": 10.763, "positions_angstrom": {"In": [[1.66, 4.01, 6.74], [8.71, 9.76, 2.78], [7.37, 6.64, 8.42], [3.75, 0.65, 1.07]], "O": [[4.97, 8.4, 8.52], [3.88, 2.48, 2.03], [0.13, 7.64, 9.81], [0.07, 0.03, 9.51], [3.34, 5.19, 6.99], [5.67, 5.85, 0.57], [7.95, 8.39, 9.58], [8.57, 0.21, 0.62], [3.88, 1.54, 9.87], [5.14, 6.26, 5.39], [5.89, 0.31, 1.14], [10.69, 8.86, 1.67], [8.69, 1.67, 5.54], [1.34, 3.52, 2.06], [4.82, 3.33, 7.9], [10.43, 8.46, 7.3], [8.74, 5.15, 7.71], [7.01, 10.37, 5.79], [3.1, 10.08, 2.57], [2.26, 2.05, 7.35], [0.04, 6.19, 5.85], [0.74, 8.77, 4.38], [0.76, 4.98, 8.43], [2.86, 6.96, 8.79], [8.67, 5.38, 2.34], [8.27, 5.7, 10.18], [1.89, 4.85, 4.69], [1.16, 0.76, 1.4], [2.16, 7.62, 6.3], [5.56, 5.83, 7.93], [1.77, 2.08, 4.5], [2.73, 10.08, 10.5], [3.18, 7.61, 3.66], [8.66, 10.37, 7.89], [3.95, 3.21, 5.16], [6.59, 3.37, 5.17], [4.73, 8.79, 6.0], [7.19, 2.05, 7.62], [6.55, 3.37, 2.29], [5.07, 8.42, 0.58], [0.11, 5.11, 0.31], [9.42, 2.56, 9.32], [2.71, 7.31, 0.85], [10.43, 3.17, 6.57], [6.3, 2.75, 10.59], [10.28, 0.28, 3.51], [7.6, 0.84, 3.17], [3.99, 5.03, 2.54], [4.86, 0.72, 4.48], [9.34, 2.71, 1.31], [2.58, 10.44, 5.21], [3.56, 4.4, 10.57], [7.77, 8.39, 1.43], [4.74, 0.66, 7.27], [6.38, 6.34, 2.96], [8.46, 8.48, 4.38], [5.63, 8.6, 3.38], [1.18, 2.29, 9.98], [7.81, 5.69, 5.13], [9.86, 3.66, 4.08], [2.24, 9.89, 7.94], [0.55, 6.23, 2.69], [7.2, 8.01, 6.8], [0.02, 0.46, 6.37], [6.27, 10.62, 9.22]], "Sn": [[10.56, 1.8, 4.81], [1.11, 10.07, 2.76], [10.41, 1.36, 0.22], [5.96, 9.76, 7.37], [9.8, 4.57, 9.35], [2.82, 3.57, 3.44], [7.37, 1.78, 1.38], [6.78, 1.37, 4.94], [9.42, 4.82, 5.81], [9.77, 9.18, 9.09], [10.33, 4.36, 2.23], [7.5, 6.41, 1.17], [1.43, 6.8, 4.48], [6.75, 7.43, 4.75], [2.18, 0.78, 9.03], [5.01, 3.93, 1.07], [9.09, 1.53, 7.54], [6.75, 9.57, 0.1], [4.5, 7.0, 2.19], [5.23, 4.4, 6.27], [3.44, 1.39, 5.86], [5.63, 1.81, 8.86], [3.53, 8.37, 10.0], [0.71, 7.14, 0.9], [4.04, 7.16, 7.03], [4.12, 9.53, 4.22], [1.16, 9.51, 6.32]], "Zn": [[1.87, 3.77, 0.19], [4.01, 4.91, 8.88], [7.19, 4.56, 3.63], [8.75, 9.26, 6.16], [0.95, 6.87, 7.93]]}}, "density": {"method": "The volume that VASP's r²SCAN+rVV10 gave after the learned potential's quench.", "known_error": "It was 4% from the measured density (root mean square) in 45 oxide glasses and dense films.", "g_per_cm3": 6.7}, "thermal_conductivity": {"method": "Calculated by the harmonic theory of Allen and Feldman, in r²SCAN+rVV10 without spin, by our plane-wave PAW DFT code. That relaxed the cell's atoms again at its volume, to 0.003 eV/Å, and found its force constants by perturbation theory, at 500 eV and Γ. They were interpolated to 4×4×4 wavevectors, with the long-ranged forces of the Born charges. A mode's diffusivity sums its couplings to the others by the heat flux, and we gave that sum's delta function a Gaussian's standard deviation of 1.1 meV, which is four spacings of the lower half of the modes. The modes have Bose–Einstein statistics, and the structure is frozen at every temperature. Anharmonicity, the long free paths of sound waves, any electrons' heat and a film's interfaces are left out.", "known_error": "It usually reads low, and it failed its check on films. For about 55 bulk oxide glasses at room temperature, it gave a median 0.8 of the measured value, and 0.65 to 1.1 for eight in ten. About a quarter of those were measured as diffusivities, which we multiplied by our own heat capacities. For 19 oxide and nitride films the median was 0.8 too, but that range was 0.5 to 1.6, and it predicted the changes between one laboratory's films no better than assuming none. In–Zn and In–Ga–Zn oxides read 0.45 to 0.75, and no oxide of Hf or Zr could be checked. Other temperatures are nearly unchecked, and the cold values can be much lower still, as Si₃N₄'s was at 100 K.", "at_300_k_w_per_m_k": 0.891, "along_x_y_and_z_at_300_k_w_per_m_k": [0.826, 0.924, 0.922], "by_temperature_w_per_m_k": {"100 K": 0.483, "150 K": 0.648, "200 K": 0.76, "250 K": 0.837, "300 K": 0.891, "400 K": 0.956, "500 K": 0.992, "600 K": 1.01}}, "dielectric_response": {"method": "Perturbation theory in r²SCAN+rVV10 by our DFT code, on a shifted 2×2×2 mesh, with the ions' part from the harmonic modes at Γ. One soft mode can dominate that part in a cell.", "known_error": "These weren't themselves checked against measurements. In 356 oxide cells both constants were a median 2% above those of a method in VASP, whose static constant erred by about 25% against measured oxides. That one was 1.6 to 1.8 times too high for five of nine films with much La or Zr, and only 0.4 to 0.6 of the four highest measured constants, those of Nb₂O₅, SrTa₂O₆, LaLuO₃ and a bismuth borate.", "electronic_dielectric_constant": 4.45, "static_dielectric_constant": 15.4, "mean_born_charges_e": {"In": 3.48, "O": -2.11, "Sn": 4.14, "Zn": 2.26}}, "run_times": ["r²SCAN+rVV10 relaxation, perturbation theory with a field and Allen–Feldman sums in our DFT code (101 atoms): 634 s on 16 vCPUs (AMD EPYC)."]}